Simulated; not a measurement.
{"title": "Diffusion of Rh through hexagonal MoC, by Mo vacancies", "series": ["Guests in hexagonal MoC, on the Mo site", "Rh in conducting carbides, on a metal's site"], "method": "Plane-wave PAW DFT in our DFT code, in a neutral periodic cell of the ideal crystal, of fixed size, at 0 K, with no zero-point energy or spin–orbit coupling. The learned potential PET-OMat-S 1.0 proposed starting structures, and gives none of the values. r²SCAN relaxed them with quicker settings: a 2×2×2 k-mesh, a smearing of 0.2 eV, coarser grids, larger cores for a host's late metals, and plane waves that fade out around 390 eV. r²SCAN's energies are single points at those structures, on a 6×6×6 mesh (interpolated from a coarser one) with that cutoff at 450 eV and a search for lower electronic and magnetic states, and are extrapolated from a smearing of 0.1 eV to none. PBEsol, RPBE and optB86b-vdW gave single points on the coarse mesh, with spin only where r²SCAN has moments and with those structures stretched to each one's own lattice, and take r²SCAN's correction for the mesh.", "search": "The potential found 29 forms and tried 122 paths between them. r²SCAN then made 16 relaxations, screened the saddles that could matter by single points, and made 7 climbing-image elastic bands, from bent starts. No saddle's vibrations were calculated. The search allows one vacancy, within 5.1 Å of the guest, and at most one host atom on a wrong site, so it leaves out clusters of vacancies. This is diffusion through the perfect lattice, while in a real film grain boundaries are often much faster.", "definitions": "The migration barrier is the highest saddle of the lowest path found on which the guest can travel without end, over the defect's lowest form. The pair has to travel as a whole, so the vacancy must also get round the guest, or leave it and come back. A binding energy is positive where the two attract. The activation energies are the highest saddle over the lone guest on its site, with and without the cost of making the vacancy, and hold at low temperature while few guests are paired. But where a vacancy costs less than the binding energy, most guests on these sites are paired in equilibrium, so the one with equilibrium vacancies counts from the pair, and equals the migration barrier. Clusters aren't allowed for. A guest that prefers another sort of site has to pay that difference too. A removed host atom goes to a reservoir at either of two limits. Each is where the host meets that pure element (body-centred cubic Mo; diamond) or, if that comes first, where the other element's vacancies cost nothing. Each method has its own limits, which are named as in r²SCAN. These are outer bounds, which ignore antisites, the host's other compounds and any that the guest would form. A relaxation volume is by how much the defect would swell the crystal at a fixed shape (which the bulk modulus also assumes), and directions are on the conventional cell's three axes.", "known_errors": "Against measurements, the main method's activation energies with equilibrium vacancies, taken at a pure element's chemical potential or midway between the two and not at these records' narrower limits, were 51% off on average (2.25 eV, and at worst 101% too high, for Mo in MoSi₂) for 10 cases in TiC, ZrC, NbC, NiAl, MoSi₂, TiSi₂, CoSi₂ and TiN, and 9 were too high. That misses our mark for the values. The other functionals erred alike. The cell's size and the search's limits explain a part. The rest, which wasn't tested, is probably that real samples are off stoichiometry, and diffuse by clusters of defects or along boundaries. So diffusion in a real film may be many decades faster. The barrier wasn't checked apart from the other terms. In tests, a final mesh 1.6 times as dense moved 9 barriers by 0.01 eV on average (0.4% of their size, and 0.03 eV at most), and 21 vacancies' formation energies by 0.03 eV on average (1.4% of their size, and 0.13 eV at most). Cells of twice the size moved 14 barriers by 0.09 eV on average (3.0% of their size, and 0.39 eV at most), and 12 vacancies' formation energies by 0.07 eV on average (2.3% of their size, and 0.29 eV at most). VASP in our DFT code's place moved 7 barriers by 0.01 eV on average (0.3% of their size, and 0.02 eV at most), and 4 vacancies' formation energies by 0.01 eV on average (0.3% of their size, and 0.02 eV at most). The search can miss a lower path or form. Of 53 routes that a test searched again, twice as hard and with other potentials, 4 ended with a saddle or a resting form over 0.1 eV lower, and 2 with one that much higher, by up to 23% of the barrier. Binding energies are less sure in proportion. The denser mesh moved 7 of them by 0.03 eV on average (9% of their size, and 0.06 eV at most), and the larger cells moved 10 by 0.04 eV (10%, and 0.14 eV at most).", "host": {"name": "hexagonal MoC", "structure": "WC type", "space_group": "P-6m2 (187)", "r²SCAN lattice constants, Å": [2.912, 2.912, 2.817], "r²SCAN bulk modulus, GPa": 365, "supercell": "128 sites, at least 11.27 Å from their images", "formation energy, eV per atom": {"r²SCAN": -0.21, "PBEsol": -0.23, "RPBE": -0.18, "optB86b-vdW": -0.23}, "r²SCAN mean Bader charges, e": {"Mo": 1.34, "C": -1.34}, "r²SCAN chemical potentials, in eV from the pure elements'": {"Mo-rich": {"Mo": 0.0, "C": -0.43}, "C-rich": {"Mo": -0.43, "C": 0.0}}}, "values": {"migration barrier, eV": {"r²SCAN": 3.31, "PBEsol": 3.52, "RPBE": 3.19, "optB86b-vdW": 3.39}, "vacancy's formation energy, eV": {"against pure Mo": {"r²SCAN": 5.99, "PBEsol": 6.28, "RPBE": 5.59, "optB86b-vdW": 6.09}, "Mo-rich": {"r²SCAN": 5.99, "PBEsol": 6.28, "RPBE": 5.59, "optB86b-vdW": 6.09}, "C-rich": {"r²SCAN": 5.56, "PBEsol": 5.83, "RPBE": 5.22, "optB86b-vdW": 5.64}}, "activation energy with equilibrium vacancies, eV": {"Mo-rich": {"r²SCAN": 8.79, "PBEsol": 9.33, "RPBE": 8.28, "optB86b-vdW": 8.99}, "C-rich": {"r²SCAN": 8.36, "PBEsol": 8.88, "RPBE": 7.91, "optB86b-vdW": 8.54}}, "binding energy of the lowest pair, eV": {"r²SCAN": 0.51, "PBEsol": 0.48, "RPBE": 0.5, "optB86b-vdW": 0.48}, "activation energy at a fixed concentration of vacancies, eV": {"r²SCAN": 2.8, "PBEsol": 3.05, "RPBE": 2.69, "optB86b-vdW": 2.91}, "r²SCAN binding energy of a pair 5.04 Å apart, partly with the quicker settings, eV": 0.17, "the path's highest hop that moves the guest": {"in which": "the guest moves 2.96 Å", "its top over the lowest pair, eV": {"r²SCAN": 3.31, "PBEsol": 3.52, "RPBE": 3.19, "optB86b-vdW": 3.39}}, "directions": "That barrier is for travel within the (0 0 1) plane or any equivalent. A vacancy that goes further than 5.1 Å from the guest wasn't tried, and might open more directions at that barrier.", "migration barrier in all three dimensions (an upper bound), eV": {"r²SCAN": 3.47, "PBEsol": 3.59, "RPBE": 3.33, "optB86b-vdW": 3.48}, "agreement": "r²SCAN, PBEsol, RPBE and optB86b-vdW put the migration barrier from 3.19 to 3.52 eV, a spread of 10% of r²SCAN's value."}, "rates": {"about": "Each is log₁₀ of a rate in s⁻¹, as ν exp(−E/kT) with that functional's energy. ν is 4 THz, the frequency in a sine-shaped well of the limiting hop's r²SCAN height, length and mass. That leaves out the entropy and the number of equivalent hops, which can add two or more decades, and an error of 0.1 eV is 0.75 decades at 400 °C.", "one pair's passages over the highest saddle": {"100 °C": {"r²SCAN": -32.0, "PBEsol": -35.0, "RPBE": -30.4, "optB86b-vdW": -33.2}, "400 °C": {"r²SCAN": -12.1, "PBEsol": -13.8, "RPBE": -11.2, "optB86b-vdW": -12.8}, "800 °C": {"r²SCAN": -2.9, "PBEsol": -3.9, "RPBE": -2.4, "optB86b-vdW": -3.3}}}, "the lowest form, in r²SCAN": {"form": "The guest is on a site of Mo, 0.07 Å from its centre. Empty site: Mo (2.7 Å from the guest).", "guest's nearest atoms' distances, Å": {"C": [2.21, 2.21, 2.21, 2.26, 2.26, 2.26]}, "guest's Bader charge, e": 0.36, "guest's Bader volume, Å³": 13.6, "guest's moment, μB": 0.0, "relaxation volume, Å³": -2.9, "atoms around the guest (x y z from it, Å)": "C 1.56 -0.90 -1.27; C -1.56 -0.90 -1.27; C 0.00 1.80 -1.27; C 1.48 -0.85 1.48; C -1.48 -0.85 1.48; C 0.00 1.71 1.48; Mo 0.00 0.00 2.90; Mo 1.46 -2.51 0.07; Mo 2.91 -0.01 0.07; Mo -1.46 -2.51 0.07; Mo -2.91 -0.01 0.07; Mo -1.45 2.52 0.07; Mo 1.45 2.53 0.07"}, "the highest saddle, in r²SCAN": {"on a hop in which": "the guest moves 2.96 Å", "guest's nearest atoms' distances, Å": {"C": [1.9, 1.9]}, "guest's Bader charge, e": 0.48, "guest's Bader volume, Å³": 14.7, "guest's moment, μB": 0.0, "relaxation volume, Å³": 0.7, "atoms around the guest (x y z from it, Å)": "C 0.98 0.58 -1.51; C 0.98 0.59 1.51; Mo -2.18 -1.24 0.00; C -0.72 -2.03 -1.44; C -0.72 -2.03 1.44; C -2.14 0.43 -1.44; C -2.14 0.43 1.44; Mo 2.38 1.39 0.00; Mo 0.86 -1.18 -2.73; Mo 0.86 -1.18 2.73; Mo -0.61 1.36 -2.72; Mo -0.61 1.36 2.72"}, "path": {"about": "Energies here are r²SCAN's with the quicker settings, over form A, which is the lowest with the final ones. These hops can be repeated without end, and each round advances the guest by 2.52 Å along [1 -1 0] on average.", "forms": {"A": {"energy, eV": 0.0, "form": "The guest is on a site of Mo, 0.07 Å from its centre. Empty site: Mo (2.7 Å from the guest)."}, "B": {"energy, eV": 0.33, "form": "The guest is on a site of Mo, 0.02 Å from its centre. Empty site: Mo (2.9 Å from the guest)."}, "C": {"energy, eV": 2.87, "form": "The guest is on a site of Mo, 0.28 Å from its centre. Empty or shared sites: Mo (3.2 Å from the guest), Mo (3.2 Å from the guest). An atom of Mo (2.5 Å from the guest) lies off the sites, 1.96 Å from an atom of C."}}, "hops": [{"from": "B", "to": "C", "in which": "an atom of Mo moves 1.46 Å", "top, eV": 2.91}, {"from": "C", "to": "B", "in which": "an atom of Mo moves 1.46 Å", "top, eV": 2.91}, {"from": "B", "to": "B", "in which": "an atom of Mo moves 2.8 Å", "top, eV": 3.25}, {"from": "B", "to": "B", "in which": "the guest moves 2.96 Å", "top, eV": 3.32}]}, "run_times": ["r²SCAN relaxation of the perfect supercell, in our DFT code (128 atoms): 54 s on 16 vCPUs (AMD EPYC).", "r²SCAN single points at the full cutoff, on the fine mesh with a search for lower electronic states, and on the coarse mesh, in our DFT code, 2 runs (127 to 128 atoms): 450 to 935 s each on 16 vCPUs (AMD EPYC, Intel Xeon).", "single points in PBEsol, RPBE, optB86b-vdW, in our DFT code, 2 runs (127 to 128 atoms): 96 to 112 s each on 8 vCPUs (AMD EPYC).", "relaxations of a reference crystal or molecule in each functional, in our DFT code, 8 runs (1 to 8 atoms): 5 to 15 s each on 8 vCPUs (AMD EPYC).", "a search for forms and paths with the learned potential PET-OMat-S 1.0, which only proposes structures (127 atoms): 1,391 s on 8 vCPUs (AMD EPYC).", "a stretch of the search for the lowest path, which is many r²SCAN relaxations and elastic bands, in our DFT code (127 atoms): 182 s on one H100.", "r²SCAN single points at the full cutoff, on the fine mesh with a search for lower electronic states, and on the coarse mesh, in our DFT code, 6 runs (127 to 128 atoms): 31 to 43 s each on one H100.", "single points in PBEsol, RPBE, optB86b-vdW, in our DFT code, 2 runs (127 to 128 atoms): 12 to 29 s each on one H100.", "a search for single sites' forms with the learned potential PET-OMat-S 1.0, which only proposes structures, 2 runs (127 to 128 atoms): 48 to 419 s each on 4 vCPUs (AMD EPYC, Intel Xeon).", "r²SCAN relaxations of one site, in our DFT code, 2 runs (127 to 128 atoms): 229 to 503 s each on 8 vCPUs (AMD EPYC, AMD EPYC 9755)."]}